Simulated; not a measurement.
{"formula": "Cs3U3SnS8", "space_group": "R-3m", "property": "band gap", "method": {"name": "HSE06, without phonons or spin–orbit coupling", "program": "dft", "known_error": "We have no test on such magnets, and in our tests on four magnetic dioxides of actinides HSE06 missed the measured gap by 0.3 eV on average."}, "notes": ["The least direct gap is taken within one spin.", "HSE06's band edges were sought on its k-mesh, at points where the ground state's bands lie at or near their edges, and where its own levels pointed to a narrower gap. So a place that symmetry doesn't fix is usually taken from those bands, and is only rough.", "HSE06 with spin–orbit coupling isn't set up here for magnets.", "Spin–orbit coupling, which is left out, splits a partly filled f shell, and may change this gap markedly.", "Coordinates of k are in the reciprocal axes of the conventional cell.", "The remaining notes are on the crystal's structure and ground state.", "A partly filled 5f shell has several states in r²SCAN, and a calculation can end in one that is up to 0.1 eV per atom above the lowest, with another gap and another ranking of the magnetic orders.", "The ground state's moments on uranium are the spins alone, without the orbital moments that spin–orbit coupling brings. The real moments on uranium, and their order, may be quite different, or they may vanish.", "r²SCAN puts the filled 5f levels of uranium too high and the empty ones too low, which can close a gap, and then makes its magnetic order unreliable.", "r²SCAN+rVV10 can give a metal moments that are too large, or that the real one lacks, and can choose the wrong order."], "caution": "Some of these results are doubtful; see the notes after them.", "values": {"band_gap_eV": 0.74, "gap_type": "indirect", "valence_top_at": "Γ", "conduction_bottom_at": "zone-boundary point k = (0.5, 0, 0.5)", "least_direct_gap_eV": 0.88, "least_direct_gap_at": "near k = (0.4, 0.2, 0.5)", "band_gap_with_spin_orbit_eV": null}, "structure": {"cell": {"a": 8.244, "c": 23.975}, "sites": [["Cs", "9d", 0.5, 0, 0.5], ["U", "9e", 0.5, 0, 0], ["Sn", "3a", 0, 0, 0], ["S", "6c", 0, 0, 0.2727], ["S", "18h", 0.1586, 0.8414, 0.6066]], "relaxed_in": "r²SCAN+rVV10", "starting_structure": "a calculated one from the Alexandria database"}, "ground_state": {"method": "r²SCAN+rVV10", "program": "dft", "energy_above_hull_meV_per_atom": 24, "band_gap_eV": 0.0, "band_gap_with_spin_orbit_eV": 0.0, "magnetic_order": "ferromagnetic", "kind_of_order_is_decided_in_this_method": false}, "notes_on_the_results": {"notes": ["Both edges belong to the majority spin.", "HSE06's state is the lower of two that were found with the d or f orbitals filled differently, by 18 meV per atom.", "The structure was relaxed as a metal's, since r²SCAN+rVV10 leaves it no gap.", "The remaining notes are on the crystal's structure and ground state.", "The magnetic order is undecided, since the lowest states are too close to rank with confidence."]}, "run_times": {"this_property": ["HSE06 single point with band energies (15 atoms, 50 k-points, bands at 3 k-points, spin-polarised): 13 min on 16 vCPUs (Intel Xeon).", "HSE06 single point with band energies, 2 runs (15 atoms, 50 k-points, spin-polarised): 28 min (bands at 18 k-points) and 49 min (bands at 3 k-points) on 32 vCPUs (Intel Xeon).", "PBEsol+U single point, 2 runs (15 atoms, 9 k-points, spin-polarised): 28 to 39 s each on 4 vCPUs (Intel Xeon).", "PBEsol+U search for the lowest filling of the orbitals (15 atoms, 9 k-points, spin-polarised, light settings): 6.5 min on 4 vCPUs (Intel Xeon).", "Together these used 45 vCPU-hours."]}}